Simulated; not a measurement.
{"formula": "CsSbS6", "space_group": "P2_1/c", "property": "Mössbauer parameters", "of": {"nucleus": "121Sb"}, "method": {"name": "r²SCAN+rVV10", "program": "dft", "known_error": "In our tests its isomer shifts missed 16 measured ones by 0.5 mm/s on average, and its quadrupole couplings missed 83 measured ones of various elements, three of them Sb's, by 10% in the median."}, "notes": ["The parameters are for atoms at rest. Velocities are for the γ ray of 37.13 keV. The coupling is eQVzz, for the ground level's tabulated quadrupole moment Q of −543 mb (Stone, IAEA, INDC(NDS)-0833, 2021).", "The isomer shift is against InSb, from the density at the nucleus by a straight line that is fitted to the measured shifts of 16 sites. In our tests that line put InSb itself at +0.47 mm/s, and not at zero. How well it ranks similar crystals hasn't been tested.", "Spin–orbit coupling is left out, which can move the gradients at and beside Sb. In our tests it moved some heavy elements' by next to nothing, and Bi's in Bi₂Se₃ by over half.", "The remaining notes are on the crystal's structure and ground state.", "The gap in r²SCAN+rVV10 is typically 20 to 30% too narrow, by our tests."], "values": {"sites": {"Sb": {"isomer_shift_mm_per_s": -4.21, "quadrupole_coupling_mm_per_s": 11.92, "Vzz_1e21_V_per_m2": -27.2, "asymmetry": 0.09, "Vzz_axis": "at 28° to its shortest bond (to S)"}}}, "structure": {"cell": {"a": 5.891, "b": 14.326, "c": 11.452, "beta": 109.07}, "sites": [["Cs", "4e", 0.2333, 0.0899, 0.3132], ["Sb", "4e", 0.4144, 0.0964, 0.8847], ["S", "4e", 0.0832, 0.1906, 0.572], ["S", "4e", 0.16, 0.615, 0.6191], ["S", "4e", 0.2268, 0.7269, 0.7381], ["S", "4e", 0.2576, 0.681, 0.9145], ["S", "4e", 0.2465, 0.0654, 0.6348], ["S", "4e", 0.3796, 0.5706, 0.3756]], "relaxed_in": "r²SCAN+rVV10", "starting_structure": "a calculated one from the Materials Project"}, "ground_state": {"method": "r²SCAN+rVV10", "program": "dft", "energy_above_hull_meV_per_atom": 0, "magnetic_order": "none"}, "notes_on_the_results": {"notes": ["By Löwdin's projections, Sb's valence shell holds 1.79 s and 2.46 p electrons, of which the p orbital along the axis of Vzz holds 0.98 electrons, and the two across it 0.74 each on average. These counts move charge from anions to cations, so they compare only between sites with like neighbours, and to about 0.03 electron. In our tests such counts followed large changes of a gradient, but not always those of about 10%. In a few test crystals an s electron was worth about −19 mm/s of shift, and a p electron +1."]}, "run_times": {"this_property": ["r²SCAN+rVV10 single point with electric field gradients (32 atoms, 48 k-points): 30 s on 16 vCPUs (AMD EPYC).", "r²SCAN+rVV10 single point (32 atoms, 48 k-points): 42 s on 16 vCPUs (AMD EPYC).", "Together these used 19 vCPU-minutes."]}}